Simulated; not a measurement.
{"formula": "Bi2O3", "space_group": "P-3m1", "property": "spin–orbit splittings at the band edges", "method": {"name": "r²SCAN with spin–orbit coupling", "program": "dft", "known_error": "In our tests on 11 semiconductors with no atom heavier than tellurium, r²SCAN's split-off energies were typically 5% under the measured ones (in Carrier and Wei, arXiv:cond-mat/0403409), while its gaps are usually too narrow, and its spin splittings have had only one test against measurement (Sakano et al., arXiv:1205.3005)."}, "notes": ["The bands, and so the gap, were made self-consistent with spin–orbit coupling, with no atom moved.", "The crystal has an inversion, which with time reversal keeps every level twofold, so no band's spins are split.", "The remaining notes are on the crystal's structure and ground state.", "The gap in r²SCAN is typically 20 to 30% too narrow, by our tests.", "With spin–orbit coupling a gap in r²SCAN is usually too narrow, so it needn't be nearer the real one than the gap without."], "structure": {"cell": {"a": 3.861, "c": 5.933}, "sites": [["Bi", "2d", "1/3", "2/3", 0.2443], ["O", "1a", 0, 0, 0], ["O", "2d", "1/3", "2/3", 0.6311]], "relaxed_in": "r²SCAN", "starting_structure": "a calculated one from the Alexandria database"}, "values": {"r²SCAN_gap_without_the_coupling_eV": 1.48, "r²SCAN_gap_with_the_coupling_eV": 1.14, "valence_top_at": "M", "conduction_bottom_at": "A", "valence_spin_splitting_meV": 0, "valence_spin_splitting_coefficient_α_eV_Å": 0, "conduction_spin_splitting_meV": 0, "conduction_spin_splitting_coefficient_α_eV_Å": 0}, "measured": ["Measured on Bi2O3 (α, monoclinic, P21/c): band gap 2.85 eV.", "Measured on Bi2O3 (α, monoclinic, P21/c): band gap 2.8 eV."], "ground_state": {"method": "r²SCAN", "program": "dft", "energy_above_hull_meV_per_atom": 104, "magnetic_order": "none"}, "notes_on_the_results": {"notes": ["Without the coupling, neither edge is a threefold level that lies clear of the other bands, so no split-off energy is given.", "The remaining notes are on the crystal's structure and ground state.", "The crystal lies 104 meV per atom above another structure of this formula, a measured one (COD 1526458) in space group P2_1/c."]}, "run_times": {"this_property": ["r²SCAN+SOC single point with band energies (5 atoms, 144 k-points, with a search for the band edges over many further k-points): 3 s on 16 vCPUs (AMD EPYC)."]}}